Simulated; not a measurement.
{"formula": "La2Pd3PtGa4", "space_group": "P-4m2", "property": "electric field gradients and quadrupole couplings", "method": {"name": "r²SCAN", "program": "our DFT code", "known_error": "These runs use's own PAW data, which differ from the ground state's."}, "notes": ["The gradients are for atoms at rest. Vzz is the tensor's principal value of largest size. A coupling is the size of eQVzz/h, for the isotope's tabulated quadrupole moment Q (Stone, IAEA, INDC(NDS)-0833, 2021). A site's number counts its element's sites in the structure's order.", "Spin–orbit coupling is left out, which can move the gradients at and beside Pt. In our tests it moved some heavy elements' by next to nothing, and Bi's in Bi₂Se₃ by over half.", "We haven't compared a gradient at Pt with measurement, so the known error doesn't cover it."], "caution": "Some of these results are doubtful; see the notes after them.", "structure": {"cell": {"a": 4.4, "c": 10.109}, "sites": [["La", "2g", 0, 0.5, 0.2502], ["Pd", "1a", 0, 0, 0], ["Pd", "2g", 0, 0.5, 0.6284], ["Pt", "1b", 0.5, 0.5, 0], ["Ga", "1c", 0.5, 0.5, 0.5], ["Ga", "1d", 0, 0, 0.5], ["Ga", "2g", 0, 0.5, 0.8754]], "relaxed_in": "r²SCAN", "starting_structure": "a calculated one from the Alexandria database"}, "values": {"sites": {"La": {"Vzz_1e21_V_per_m2": -2.6, "asymmetry": 0.83, "isotope": "139La", "quadrupole_coupling_size_MHz": 13.0, "highest_NQR_line_MHz": 2.58}, "Pd1": {"Vzz_1e21_V_per_m2": 8.07, "asymmetry": 0.0, "isotope": "105Pd", "quadrupole_coupling_size_MHz": 129, "highest_NQR_line_MHz": 38.6}, "Pd2": {"Vzz_1e21_V_per_m2": -1.64, "asymmetry": 0.02, "isotope": "105Pd", "quadrupole_coupling_size_MHz": 26.2, "highest_NQR_line_MHz": 7.87}, "Pt": {"Vzz_1e21_V_per_m2": 8.0, "asymmetry": 0.0, "Vzz_axis": "along c"}, "Ga1": {"Vzz_1e21_V_per_m2": -2.56, "asymmetry": 0.0, "isotope": "69Ga", "quadrupole_coupling_size_MHz": 10.6, "highest_NQR_line_MHz": 5.29}, "Ga2": {"Vzz_1e21_V_per_m2": -2.34, "asymmetry": 0.0, "isotope": "69Ga", "quadrupole_coupling_size_MHz": 9.69, "highest_NQR_line_MHz": 4.85}, "Ga3": {"Vzz_1e21_V_per_m2": 2.96, "asymmetry": 0.61, "isotope": "69Ga", "quadrupole_coupling_size_MHz": 12.2, "highest_NQR_line_MHz": 6.49}}}, "ground_state": {"method": "r²SCAN", "program": "our DFT code", "energy_above_hull_meV_per_atom": 20, "magnetic_order": "none"}, "repeats": [{"of": "a calculation of field gradients", "report": ["Electric field gradients at Pt, by VASP in r²SCAN, for the crystal at rest. Vzz is the tensor's principal value of largest size, in 10²¹ V/m², and η its asymmetry. Every atom is held where it was in our DFT code's calculation of the field gradients.", "Pt: Vzz = +11.9 along c and η = 0.", "Vzz at other sites: La −2.54 (with η = 0.90, so of unsure sign), Pd1 +7.59, Pd2 −1.46, Ga1 −2.36, Ga2 −2.16, Ga3 +2.62.", "Spin–orbit coupling is left out, which can move the gradients at and beside Pt.", "The number of sites follows from the structure, which the repeat holds, so it isn't checked.", "In our repeats of about 150 crystals, VASP's gradients of over 10²¹ V/m² at Os to Hg differed in size from those of our DFT code by a median 19%, and were the larger four times in five."]}], "notes_on_the_results": {"notes": ["At Pt, a coarser mesh of k-points changes the gradient by 6%.", "By Löwdin's projections in our DFT code, Pt's d orbitals hold 9.00 electrons, and dxy + dx²−y² − (dxz + dyz)/2 − dz² is −0.07, with z along the axis of Vzz. These counts move charge from anions to cations, so they compare only between sites with like neighbours, and to about 0.03 electron. A positive imbalance makes Vzz more positive, but uneven p orbitals, which aren't counted, often outweigh it.", "The gradient at Pd1, Pd2 and Pt is what is left of large parts that cancel. In our repeats of gradients over 0.3 × 10²¹ V/m² that passed our other checks, our DFT code's and VASP's sizes differed by over a quarter at 3 of 36 sites of Pd.", "At La, Pd1, Pd2, Ga1, Ga2 and Ga3, a coarser mesh of k-points may change the gradient by up to a quarter, or by 0.04 × 10²¹ V/m² where it is small.", "Where the asymmetry is near 1, Vzz's sign and axis say little."]}, "run_times": {"this_property": ["Our DFT code, r²SCAN single point with electric field gradients (10 atoms, 2,028 k-points): 3.7 min on 4 vCPUs (Intel Xeon).", "Our DFT code, r²SCAN single point with electric field gradients on a coarser k-mesh as a check (10 atoms, 968 k-points): 51 s on 4 vCPUs (Intel Xeon).", "Our DFT code, r²SCAN single point (10 atoms, 432 k-points): 42 s on 4 vCPUs (AMD EPYC).", "Together these used 21 vCPU-minutes."]}}